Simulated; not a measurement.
{"formula": "MnB2", "space_group": "P6/mmm", "property": "core-level shift in X-ray photoemission", "of": {"line": "Mn 2p", "reference": "ferromagnetic MnP, in space group 62"}, "method": {"name": "r²SCAN without spin–orbit coupling, with a core electron lifted to the Fermi level on one atom in a supercell of 108 atoms, and the valence electrons relaxed (ΔSCF). Our own script subtracts the reference crystal's result", "program": "VASP 6.6.1", "known_error": "Our only tests on magnets were ten lines of Fe, Co, Ni, NiO, Co₃Sn₂S₂, CuBi₂O₄ and VN (to which r²SCAN gives moments), of which divalent Cu's lay 1.5 eV below the measured one, and the others from 0.7 below to 0.4 above, while in ionic oxides without moments most lines were about 1 eV too high."}, "notes": ["A positive shift is a higher binding energy than the reference's. The initial-state part is from the level's depth in the ground state, and the screening part is positive where the hole is screened less well than in the reference. Satellites, vibrations and surfaces are left out.", "The level's depth is from the crystal's own cell, and the screening part from two runs of the supercell with the same settings, with the hole and without. There the hole's atom is a species of its own, and the others may have softer PAW files.", "The reference was calculated at its measured structure.", "The remaining notes are on the crystal's structure and ground state.", "r²SCAN can give a metal moments that are too large, or that the real one lacks, and can choose the wrong order."], "caution": "Some of these results are doubtful; see the notes after them.", "values": {"binding_energy_from_the_fermi_level_eV": 639.19, "binding_energy_shift_eV": 0.49, "initial_state_part_eV": 0.3, "screening_part_eV": 0.19, "counted_from": "the Fermi level", "reference_counted_from": "the Fermi level"}, "structure": {"cell": {"a": 3.005, "c": 3.021}, "sites": [["Mn", "1a", 0, 0, 0], ["B", "2d", "1/3", "2/3", 0.5]], "relaxed_in": "r²SCAN", "starting_structure": "a measured one from the Crystallography Open Database"}, "ground_state": {"method": "r²SCAN", "program": "our DFT code", "energy_above_hull_meV_per_atom": 3, "magnetic_order": "antiferromagnetic"}, "notes_on_the_results": {"notes": ["The spins were started in the crystal's antiferromagnetic order. The calculated moment on Mn, if it is real, would split the line into a multiplet. That is left out, since the level is averaged over both spins, so a spectrum's tallest peak may lie elsewhere. The hole changes its atom's valence moment from 2.9 to 2.1 μB. A real line then has satellites, and this is the energy of its best screened part.", "In the reference, the hole changes its atom's moment from 1.9 to 0.3 μB, which is part of the screening there."]}, "run_times": {"this_property": ["VASP, r²SCAN ground state with its core levels, 2 runs (spin-polarised): 61 s (6 atoms, 2,048 k-points) and 4.5 min (8 atoms, 896 k-points) on 16 vCPUs.", "VASP, r²SCAN ΔSCF core-level binding energy from a ground state and a core-hole run, 2 runs (spin-polarised): 39 min (32 atoms, 4×4×4 k-mesh) and 71 min (108 atoms, 48 k-points) on 16 vCPUs.", "Together these used 31 vCPU-hours.", "Its runs, timed or not, include those on its reference."]}}